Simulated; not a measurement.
{"formula": "InSnBr3", "space_group": "R-3", "property": "orbital make-up of the electronic states", "method": {"name": "r²SCAN+rVV10, with Löwdin's projections of the states", "program": "our DFT code", "known_error": "In our tests on 61 crystals, our DFT code and VASP agreed within 0.05 eV on a centre and 1 point on a share nine times in ten, but another choice of orbitals often changes a share by 10 to 60% of itself, and typically moves a centre by 0.1 eV, or by 0.3 for an early metal's d and 0.7 for a metal's p."}, "notes": ["Our DFT code projects the states on free atoms' orbitals, made orthogonal by Löwdin's method, and our own script averages over energy, so counts and shares are approximate.", "A shell's centre is the mean energy of the middle 80% of its filled states, over all its element's atoms, and its marks are the means around their 10% and 90% points. Its count includes its share of the bonds, so a formally empty shell has one too.", "Energies are from the valence-band top, and states are counted down to −17 eV. A shell may have gaps between its marks, so its centre is a mean and needn't be a level. Weight in a distant band can pull a mark far out, and the centre too.", "The shares of the highest filled and the lowest empty state are means over any states that are degenerate with them. Those within 0.3 eV can differ, since a flatter band nearby can outweigh that state.", "The rest of the states lies in shells that aren't named, such as most elements' outer s, or in no orbital, as between the atoms.", "These states are calculated without spin–orbit coupling, which would split Br 4p, In 5p and Sn 5p.", "The remaining notes are on the crystal's structure and ground state.", "The gap of a halide in r²SCAN+rVV10 is typically 25 to 35% too narrow, by our tests."], "caution": "The crystal's structure or ground state is in some doubt; see the notes after the results.", "structure": {"cell": {"a": 8.446, "c": 16.679}, "sites": [["In", "6c", 0, 0, 0.1043], ["Sn", "6c", 0, 0, 0.3481], ["Br", "18f", 0.0147, 0.2659, 0.2457]], "relaxed_in": "r²SCAN+rVV10", "starting_structure": "a calculated one from the Alexandria database"}, "values": {"filled_shells": {"In 5s": {"electrons_per_atom": 1.8, "centre_eV": -2.55, "lower_mark_eV": -4.9, "upper_mark_eV": -0.2}, "In 5p": {"electrons_per_atom": 0.9, "centre_eV": null, "lower_mark_eV": null, "upper_mark_eV": -1.5}, "Sn 5s": {"electrons_per_atom": 1.9, "centre_eV": -5.31, "lower_mark_eV": -7.8, "upper_mark_eV": -0.9}, "Sn 5p": {"electrons_per_atom": 1.5, "centre_eV": null, "lower_mark_eV": null, "upper_mark_eV": -1.3}, "Br 4p": {"electrons_per_atom": 5.3, "centre_eV": -2.52, "lower_mark_eV": -4.4, "upper_mark_eV": -1.1}}, "shares_within_0.3_eV_of_the_valence_band_top_percent": {"In 5s": 52, "Br 4p": 43, "Sn 5p": 2, "Sn 5s": 1, "the rest": 2}, "shares_within_0.3_eV_of_the_conduction_band_bottom_percent": {"Sn 5p": 46, "In 5p": 29, "Br 4p": 11, "In 5s": 2, "Sn 5s": 2, "the rest": 10}, "shares_of_the_highest_filled_state_percent": {"In 5s": 50, "Br 4p": 46, "Sn 5p": 2, "the rest": 1}, "shares_of_the_lowest_empty_state_percent": {"Sn 5p": 48, "In 5p": 28, "Br 4p": 10, "In 5s": 2, "Sn 5s": 1, "the rest": 11}}, "ground_state": {"method": "r²SCAN+rVV10", "program": "our DFT code", "energy_above_hull_meV_per_atom": 48, "magnetic_order": "none"}, "notes_on_the_results": {"notes": ["Part of In 5p lies far down, among the s bands, which pull its lower mark down to −14.9 eV, and can pull its centre too, which comes out at −4.47 eV, so neither is given as a value.", "Part of Sn 5p lies far down, among the s bands, which pull its lower mark down to −13.6 eV, and can pull its centre too, which comes out at −4.07 eV, so neither is given as a value.", "The remaining notes are on the crystal's structure and ground state.", "The crystal's relaxation moved far from the starting structure.", "Another structure of this formula, one from the Materials Project in space group Fmm2, lies 22 meV per atom below the crystal."]}, "run_times": {"this_property": ["Our DFT code, r²SCAN+rVV10 single point with density of states (10 atoms, 4×4×4 k-mesh, 9×9×9 k-mesh for the density of states): 16 s on 16 vCPUs (AMD EPYC)."]}}